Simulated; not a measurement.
{"formula": "LaScNi2Ga2", "space_group": "P-3m1", "property": "surface energy and work function", "of": {"face": "(1 0 -1 0)", "terminations": ["LaSc, with NiGa at 1.23 Å beneath it as cut", "NiGa, with NiGa at 1.23 Å beneath it as cut"]}, "method": {"name": "r²SCAN on a slab", "program": "dft", "known_error": "In our r²SCAN tests, work functions were 0.2 eV too low on average and up to 0.7 (37 faces of 16 crystals), and five elements' mean surface energies within 21% of measurement; compounds' are untested."}, "notes": ["The slab has no spin, so any moment that Ni would take up at the face is left out.", "The surface stress is rough: in our test on one face of a metal, it went from 0.8 to 1.9 N/m with the mesh and the thickness.", "The slab's two sides differ, so its energy and stress are their means, and any pair of numbers is in the order of the terminations.", "The slab is bare and stoichiometric. A learned potential (PET-OMat) chose its cut and starting positions, from which r²SCAN relaxed it, with its middle held. A reconstruction may have been missed, and no other thickness was tried."], "structure": {"cell": {"a": 4.274, "c": 6.969}, "sites": [["La", "1a", 0, 0, 0], ["Sc", "1b", 0, 0, 0.5], ["Ni", "2d", "1/3", "2/3", 0.3138], ["Ga", "2d", "1/3", "2/3", 0.6953]], "relaxed_in": "r²SCAN", "starting_structure": "a calculated one from the Alexandria database", "slab": {"atoms": 24, "thickness_A": 14.8, "surface_cell": {"a": 4.27, "b": 6.97, "gamma": 90.0}}}, "values": {"mean_surface_energy_J_per_m2": 1.56, "work_function_eV": [2.75, 4.27], "mean_tensile_surface_stress_averaged_over_directions_N_per_m": 0.4, "outer_atoms_move_out_from_slab_middle_A": [{"La": -0.35, "Sc": -0.18}, {"Ni": -0.28, "Ga": -0.13}]}, "ground_state": {"method": "r²SCAN", "program": "dft", "energy_above_hull_meV_per_atom": 32, "magnetic_order": "none"}, "notes_on_the_results": {"notes": ["The cut breaks 10.1 La–Ga (3.26 Å), 10.1 La–Ni (3.30 Å), 10.1 Sc–Ga (2.82 Å), 10.1 Sc–Ni (2.79 Å) and 6.7 Ni–Ga (2.47 Å) bonds per nm², for the two new faces together.", "Another cut of this face gives 1.6 J/m², as the mean of its two sides."]}, "run_times": {"this_property": ["The learned potential PET-OMat, first guess at the structure, which DFT may not use (6 atoms): 10 s on 4 vCPUs (AMD EPYC).", "The learned potential PET-OMat, screening and relaxations of candidate slabs, 4 runs (at most 112 atoms): from 40 s (1 face) to 5.2 min (12 faces) on 16 vCPUs, summing to 7.6 min.", "r²SCAN relaxation in a fixed cell, 6 runs (cell with vacuum): from 16 s (12 atoms, 81 k-points, 8 steps) to 2.9 min (30 atoms, 45 k-points, 6 steps) on 16 vCPUs, summing to 10 min.", "r²SCAN single point, 4 runs: from 22 s (6 atoms, 1,690 k-points) to 1.9 min (6 atoms, 1,872 k-points) on 4 vCPUs (Intel Xeon), summing to 4.4 min.", "r²SCAN single point, 8 runs: from 52 s (12 atoms, 1,040 k-points) to 3.3 min (48 atoms, 52 k-points, cell with vacuum) on 16 vCPUs, summing to 12 min.", "Together these used 8.4 vCPU-hours.", "These runs were for 6 cuts of its faces together."]}}